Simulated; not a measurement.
{"formula": "BeMnPaO5", "space_group": "C2/c", "property": "magnetic ground state among collinear orders", "method": {"name": "r²SCAN+U (U = 1.7 eV on Mn)", "program": "dft", "known_error": "On oxides and halides with a U in our tests, it told rightly whether a magnet has a net moment or is an antiferromagnet in 158 of 184, missed measured ordered moments by 0.3 μB on average, and gave an order to 10 of 11 that really have none."}, "notes": ["The moments are spins alone, and a site's is that within a sphere whose radius is about 0.4 of its atom's shortest bond.", "The values with spin–orbit coupling rest on a further run, with no atom moved and the spins started along c. All the others leave it out.", "Few compounds of Pa have been made, so a missing competing phase is likelier than usual.", "In our tests on oxides, the gap in r²SCAN with a U missed measured ones by 0.5 eV on average, and was about as often too wide as too narrow."], "caution": "Some of these results are doubtful; see the notes after them.", "structure": {"cell": {"a": 6.473, "b": 8.648, "c": 6.391, "beta": 99.28}, "sites": [["Be", "4e", 0, 0.2738, 0.25], ["Mn", "4a", 0, 0, 0], ["Pa", "4e", 0, 0.619, 0.25], ["O", "4e", 0, 0.8795, 0.25], ["O", "8f", 0.1602, 0.1566, 0.1563], ["O", "8f", 0.1055, 0.3918, 0.4352]], "relaxed_in": "r²SCAN+U (U = 1.7 eV on Mn)", "starting_structure": "a calculated one from the Alexandria database"}, "values": {"magnetic_order": "ferromagnetic", "kind_of_order_is_decided_in_this_method": false, "net_moment_μB_per_formula_unit": 4.0, "magnetisation_T": 0.53, "site_moments_μB": {"Mn": 3.3}, "with_spin_orbit": {"sizes_of_spin_moments_μB": {"Mn": 3.3}, "net_spin_moment_μB_per_formula_unit": 4.0}, "without_it_on_the_same_k_points": {"sizes_of_spin_moments_μB": {"Mn": 3.3}, "net_spin_moment_μB_per_formula_unit": 4.0}, "list_of_orders": [{"order": "spins opposed in none of the Mn–Mn pairs at 3.20 Å, all at 5.40 Å and all at 6.00 Å", "energy_meV_per_magnetic_atom": -0.2}, {"order": "parallel spins", "energy_meV_per_magnetic_atom": 0}, {"order": "spins opposed in none of the Mn–Mn pairs at 3.20 Å, half at 5.40 Å and half at 6.00 Å", "energy_meV_per_magnetic_atom": 0.1}, {"order": "spins opposed in half of the Mn–Mn pairs at 3.20 Å, half at 5.40 Å and none at 6.00 Å", "energy_meV_per_magnetic_atom": 2.5}, {"order": "spins opposed in all of the Mn–Mn pairs at 3.20 Å, all at 5.40 Å and none at 6.00 Å", "energy_meV_per_magnetic_atom": 6.2}]}, "ground_state": {"method": "r²SCAN+U", "program": "dft", "energy_above_hull_meV_per_atom": 75}, "notes_on_the_results": {"notes": ["By their coarse meshes of k-points, the list's energies can be several meV off.", "The crystal's relaxation moved far from the starting structure.", "The magnetic order is undecided, since the lowest states are too close to rank with confidence. One of them has opposed spins and no net moment, and the values are for another.", "No state is clearly lower than this one, of those found from 14 collinear starts. The list's distances and energies, per Mn, are from rougher runs with fewer k-points, on the structure relaxed from parallel spins. With the full k-points, and relaxed only where that promised a gain, the best other state lies 0.2 meV per Mn lower. That is so slight that parallel spins are shown by convention. The gap depends on the order: in r²SCAN+U and on the same k-points, another state, with opposed spins and no net moment, has a gap that is 0.17 eV wider. In the rougher runs, an opposed order at +2.7 meV per Mn has a gap in r²SCAN+U that is 0.30 eV wider than parallel spins'. The list leaves out further states, from +2.7 up.", "The electrons with a U may settle in several states, and this is the lowest that a search found in this cell."]}}